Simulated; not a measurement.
{"formula": "Hf4TiRu5", "space_group": "P4/mmm", "property": "orbital make-up of the electronic states", "method": {"name": "r²SCAN, with Löwdin's projections of the states", "program": "our DFT code", "known_error": "In our tests on 61 crystals, our DFT code and VASP agreed within 0.05 eV on a centre and 1 point on a share nine times in ten, but another choice of orbitals often changes a share by 10 to 60% of itself, and typically moves a centre by 0.1 eV, or by 0.3 for an early metal's d and 0.7 for a metal's p."}, "notes": ["Our DFT code projects the states on free atoms' orbitals, made orthogonal by Löwdin's method, and our own script averages over energy, so counts and shares are approximate.", "A shell's centre is the mean energy of the middle 80% of its filled states, over all its element's atoms, and its marks are the means around their 10% and 90% points. Its count includes its share of the bonds, so a formally empty shell has one too.", "Energies are from the Fermi level, and states are counted down to −12 eV, or −17 for Hf 5d and Ti 3d. A shell may have gaps between its marks, so its centre is a mean and needn't be a level. Weight in a distant band can pull a mark far out, and the centre too.", "Densities of states are of both spins, and are converged to about 5%, except beside narrow peaks and in dips. Those at the Fermi level are averaged over about 0.1 eV, so beside a steep edge they take in its tail.", "The rest of the states lies in shells that aren't named, such as most elements' outer s, or in no orbital, as between the atoms. Most metals' empty p shells aren't projected on, so their neighbours' counts and shares take in part of that weight.", "These states are calculated without spin–orbit coupling, which would split Hf 5d."], "values": {"filled_shells": {"Hf 5d": {"electrons_per_atom": 2.9, "centre_eV": -3.13, "lower_mark_eV": -4.8, "upper_mark_eV": -1.2}, "Ti 3d": {"electrons_per_atom": 2.7, "centre_eV": -2.67, "lower_mark_eV": -4.4, "upper_mark_eV": -1.0}, "Ru 4d": {"electrons_per_atom": 7.4, "centre_eV": -2.93, "lower_mark_eV": -4.5, "upper_mark_eV": -1.6}}, "states_at_the_fermi_level_per_eV_per_atom": 0.19, "mean_states_per_eV_per_atom_in_ranges_from_the_fermi_level": {"−1.5 to 0 eV": 0.43, "−0.3 to 0 eV": 0.19, "0 to 0.3 eV": 0.19, "0 to 1.5 eV": 0.92}, "shares_at_the_fermi_level_percent": {"Hf 5d": 34, "Ru 4d": 29, "Ti 3d": 15, "the rest": 22}, "states_at_the_fermi_level_per_eV_per_atom_of_its_element": {"Hf 5d": 0.16, "Ti 3d": 0.29, "Ru 4d": 0.11}}, "structure": {"cell": {"a": 3.2, "c": 16.004}, "sites": [["Hf", "2g", 0, 0, 0.1952], ["Hf", "2g", 0, 0, 0.3983], ["Ti", "1a", 0, 0, 0], ["Ru", "1d", 0.5, 0.5, 0.5], ["Ru", "2h", 0.5, 0.5, 0.0937], ["Ru", "2h", 0.5, 0.5, 0.297]], "relaxed_in": "r²SCAN", "starting_structure": "a calculated one from the Alexandria database"}, "ground_state": {"method": "r²SCAN", "program": "our DFT code", "energy_above_hull_meV_per_atom": 19, "magnetic_order": "none"}, "notes_on_the_results": {"notes": ["Within 1.5 eV of the Fermi level the density of states, per eV and atom and averaged over about 0.1 eV, is highest (1.53) at +1.10 eV. Within 1.5 eV of the Fermi level it is lowest (0.17) at −0.05 eV."]}, "run_times": {"this_property": ["Our DFT code, r²SCAN single point with density of states (10 atoms, 363 k-points, 1,764-point k-mesh for the density of states): 21 s on 16 vCPUs (AMD EPYC)."]}}